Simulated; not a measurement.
{"formula": "AgBiSe2", "space_group": "R-3m", "property": "point defect", "of": {"defect": "V on Bi's site"}, "method": {"name": "HSE06 supercell at one k-point, with the atoms held where r²SCAN left them after a search in PBEsol, and corrected for its size", "program": "VASP 6.6.1, with our DFT code for the band gap and the permittivities, our DFT code for the step to the valence-band top, and pydefect 0.10.1 for the correction", "known_error": "Twelve levels of V to Ni in five semiconductors, none an oxide or halide, lay 0.2 eV too near the valence band on average and up to 0.75. Any check of this hybrid's levels against measurement, here or in the notes, used r²SCAN's step from the supercell's highest filled level to the valence-band top. None was repeated with the hybrid's own step, which is used here. That step is calculated in our DFT code, and is taken to be the same in VASP."}, "notes": ["Charges from +2 to −2 were calculated, in a supercell of 48 atoms whose images lie 10.9 Å apart. There, at one mean-value k-point, away from Γ, VASP relaxed 29 defect structures with PBEsol, and then, with r²SCAN, the best at each charge that the defect held. A relaxation stops, often at its first step in the second functional, once it is predicted to gain under 4 meV more in the first or 8 meV in the second, and that gain is counted. One that runs out of steps may have up to 50 meV left. The size correction (after Kumagai and Oba) uses a static permittivity of 41 to 105 by axis.", "Where V has a partly filled d or f shell, its levels are less sure, since its structures and spins come from semilocal functionals, and a hybrid too can misplace such a shell.", "Only the nearest neighbours are listed, so longer bonds may be left out.", "The remaining notes are on the crystal's structure and ground state.", "A measured crystal that otherwise matches it is reported with a distortion to a lower symmetry, which the calculated one lacks.", "r²SCAN puts Cu's and Ag's filled d levels too high, so such a compound's gap is typically 0.6 to 1.1 eV too narrow, and can close.", "With spin–orbit coupling a gap in r²SCAN is usually too narrow, so it needn't be nearer the real one than the gap without."], "caution": "The crystal's structure or ground state is in some doubt; see the notes after the results.", "values": {"host_band_gap_eV": 0.72, "stable_charges": [0, -1], "transition_levels": [{"charges": "0/-1", "above_valence_band_eV": 0.26, "below_conduction_band_eV": 0.47}]}, "structure": {"cell": {"a": 4.171, "c": 19.801}, "sites": [["Ag", "3a", 0, 0, 0], ["Bi", "3b", 0, 0, 0.5], ["Se", "6c", 0, 0, 0.2538]], "relaxed_in": "r²SCAN", "starting_structure": "a measured one from the Crystallography Open Database"}, "ground_state": {"method": "r²SCAN", "program": "our DFT code", "energy_above_hull_meV_per_atom": 0, "magnetic_order": "none"}, "notes_on_the_results": {"notes": ["VASP then ran HSE06 on four of the defect's structures and on the perfect cell, with the atoms held. Those are the states that were stable in r²SCAN or might become so, with any other spin that lay lowest in PBEsol but that neither of the two could hold, and the hybrid hasn't tested any other charge. The valence-band top is the perfect cell's highest level, moved by HSE06's own step from its k-point to the true top, and the gap of 0.7 eV is HSE06's by our DFT code. These values leave out spin–orbit coupling, which narrows the ground state's gap by 0.28 eV. The step from the perfect cell's highest filled level to the valence-band top is 0.53 eV, by two HSE06 runs in our DFT code on r²SCAN's structures: the perfect supercell at its one k-point, and the crystal's own cell on a k-mesh. Having only one k-point shifts that level, usually downwards through the exact exchange, and counting the step from it cancels that error.", "As the Fermi level rises through the gap, the defect's charge goes from 0 to −1. (0/−1) lies 0.26 eV above the valence-band top and 0.47 eV below the conduction-band bottom. No positive state was found to be stable in the gap.", "Counting from the valence-band top, the study from r²SCAN's energies, in the same gap, has (0/−1) at 0.40 eV.", "At a charge of 0, with two unpaired electrons and 88% of the atoms' spin on one V, it has 6 Se at 2.63 to 2.67 Å, where Bi had 6 Se at 2.96 Å. At a charge of −1, with three unpaired electrons and 93% of the atoms' spin on one V, it has 6 Se at 2.70 to 2.75 Å, where Bi had 6 Se at 2.96 Å.", "In HSE06 some of the charge is in a band at a charge of +1, so that state is left out.", "The remaining notes are on the crystal's structure and ground state.", "The crystal's relaxation began in space group P-3m1 with 12 atoms in the primitive cell, and ended within 0.03 Å of the higher symmetry of space group R-3m.", "Learned potentials relaxed some other structures of this formula and put them higher, and DFT didn't calculate them, so one may still be lower."]}, "run_times": {"this_property": ["Our DFT code, HSE06 single point with band energies (4 atoms, 196 k-points, bands at 7 k-points): 80 s on 16 vCPUs (AMD EPYC).", "Our DFT code, HSE06 single point (4 atoms, 196 k-points): 23 s on 16 vCPUs (AMD EPYC).", "Our DFT code, r²SCAN single point with band energies (4 atoms, 196 k-points, bands at 4 k-points): 7 s on 4 vCPUs (AMD EPYC).", "Our DFT code, r²SCAN DFPT Γ-point phonons, permittivity and Born charges with their ground state (4 atoms, 256 k-points, 1,372-point k-mesh for the density and further k-points of its own for the field's response): 53 s on 16 vCPUs (AMD EPYC).", "pydefect, finite-size charge corrections, 30 runs: 2 to 4 s each on 4 vCPUs, summing to 72 s.", "Our DFT code, HSE06 single point of the perfect supercell for the step to the valence-band top (48 atoms, 1 k-point): 30 s on 16 vCPUs (Intel Xeon).", "Our DFT code, HSE06 single point with band edges for the step to the valence-band top (4 atoms, 196 k-points): 18 s on 16 vCPUs (Intel Xeon).", "Its runs, timed or not, include those on the perfect crystal, and the semilocal search for the defect's structures."]}}